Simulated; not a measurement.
{"formula": "Be2Si2AsP3", "space_group": "C2", "property": "electronic permittivity and Born charges", "method": {"name": "HSE06 perturbation theory, with the ions held, on the structure from r²SCAN", "program": "dft", "known_error": "In our tests of HSE06 on 19 crystals without moments, the electronic permittivity was typically 2% from the measured one, and at worst 35% too low."}, "notes": ["Those differ slightly, which adds to the error of any difference between the runs, and can by itself fail a check.", "The indices and the reflectance, at normal incidence, hold well below the gap and above the vibrations, and the polarisability is by Clausius and Mossotti's relation. A single permittivity is a mean over directions, and the single index and the reflectance follow from the mean electronic permittivity. The principal indices are listed lowest first, and the birefringence is their spread.", "Tensors have x along a and y in the plane of a and b, and a Born tensor is that of the atom at its site's listed position, with a row for each direction of the field. An element's sites are numbered in the structure's order.", "The structure's stability wasn't tested in HSE06.", "The remaining notes are on the crystal's structure and ground state.", "The gap in r²SCAN is typically 20 to 30% too narrow, by our tests."], "caution": "Some of these results are doubtful; see the notes after them.", "values": {"electronic_permittivity": 8.59, "refractive_index": 2.93, "principal_refractive_indices": [2.92, 2.926, 2.945], "birefringence": 0.025, "reflectance_below_the_gap": 0.241, "electronic_polarisability_Å3_per_formula_unit": 23.6, "electronic_permittivity_tensor": [[8.67, 0, 0], [0, 8.56, 0], [0, 0, 8.53]], "born_charges_e": [{"site": "Be", "mean": 1.07, "tensor": [[1.02, -0.08, -0.03], [0.08, 1.1, -0.15], [-0.02, 0.18, 1.09]]}, {"site": "Si", "mean": 1.9, "tensor": [[2.0, 0.11, 0.09], [-0.09, 1.83, 0.27], [0.05, -0.17, 1.88]]}, {"site": "As", "mean": -1.23, "tensor": [[-1.44, 0, 0.19], [0, -1.12, 0], [0.07, 0, -1.14]]}, {"site": "P1", "mean": -1.6, "tensor": [[-1.61, 0, -0.16], [0, -1.47, 0], [-0.01, 0, -1.71]]}, {"site": "P2", "mean": -1.56, "tensor": [[-1.5, -0.14, -0.08], [-0.09, -1.63, -0.02], [-0.06, -0.09, -1.55]]}]}, "structure": {"cell": {"a": 11.519, "b": 5.168, "c": 5.174, "beta": 116.53}, "sites": [["Be", "4c", 0.128, 0, 0.8702], ["Si", "4c", 0.1268, 0.4867, 0.3824], ["As", "2a", 0, 0.761, 0], ["P", "2b", 0, 0.2283, 0.5], ["P", "4c", 0.25, 0.2424, 0.2379]], "relaxed_in": "r²SCAN", "starting_structure": "a calculated one from the Open Quantum Materials Database"}, "ground_state": {"method": "r²SCAN", "program": "dft", "energy_above_hull_meV_per_atom": 4, "magnetic_order": "none"}, "notes_on_the_results": {"notes": ["The field's k-mesh was a little too coarse. So HSE06's response is corrected by two thirds of the change that r²SCAN shows from that mesh to a converged one, since HSE06's electronic permittivity changed by about that share in our tests. Uncorrected, the mean electronic permittivity is 8.34.", "Where the gap without exact exchange is narrow or closed, as it is here, HSE06's electronic permittivity can be far off."]}, "run_times": {"this_property": ["HSE06 single point (8 atoms, 60 k-points): 11 s on 16 vCPUs (AMD EPYC).", "HSE06 DFPT permittivity and Born charges with their ground state (8 atoms, 60 k-points): 7.3 min on 16 vCPUs (AMD EPYC).", "r²SCAN DFPT permittivity and Born charges with their ground state (8 atoms, 60 k-points): 20 s on 16 vCPUs (AMD EPYC).", "r²SCAN DFPT permittivity and Born charges with their ground state (8 atoms, 144 k-points, 9×9×9 k-mesh for the density and further k-points of its own for the field's response): 37 s on 16 vCPUs (AMD EPYC).", "Together these used 2.2 vCPU-hours."]}}